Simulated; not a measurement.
{"formula": "Ta3Fe2Ru", "space_group": "P4/mmm", "property": "optical response and colour of a metal", "method": {"name": "r²SCAN", "program": "dft", "known_error": "In our tests on 21 metals, its reflectance near 633 nm missed the measured one by 4 percentage points in the median, but by 19 to 28 in copper, TiN and AuAl₂, and in an earlier test by 38 in VN."}, "notes": ["The spectrum is that of independent particles, without local fields or spin–orbit coupling. The free electrons' damping isn't calculated, but taken as 0.1 eV. The transitions between bands are smeared by 0.1 eV, and their lifetimes, which would smooth peaks and dips, are left out.", "A reflectance is a flat surface's at normal incidence, and the colour is that of its mirror reflection in daylight. They and ε are means over polarisations. The film is free-standing and has that mean ε, and the sunlight is AM1.5G. The sphere is far smaller than the wavelength, and a value for a range is a mean over photon energy.", "These are the figures of the magnetic order that is given, and can change much with that order. The plasma energy and colour can be far off if the moments are false.", "The lowest plasmon is taken as the first energy at which ε₁ rises through zero with an ε₂ under 2, or under 5 if that zero is sharp. The strongest peak of energy loss can lie far higher. Over 8 eV ε₁ often grazes zero, so the plasmon can be many eV wide, and another zero could have counted. Its energy hasn't been tested against measurement.", "The remaining notes are on the crystal's structure and ground state.", "r²SCAN puts the magnetic metals Cr, Fe and Co too low in energy beside many of their compounds, so one that has been made can seem unstable, most of all where that element is among its competing phases.", "r²SCAN can give a metal moments that are too large, or that the real one lacks, and can choose the wrong order."], "structure": {"cell": {"a": 3.087, "c": 9.356}, "sites": [["Ta", "1a", 0, 0, 0], ["Ta", "2g", 0, 0, 0.324], ["Fe", "2h", 0.5, 0.5, 0.1679], ["Ru", "1d", 0.5, 0.5, 0.5]], "relaxed_in": "r²SCAN", "starting_structure": "a calculated one from the Alexandria database"}, "values": {"unscreened_plasma_energy_of_free_electrons_eV": 4.25, "least_unscreened_plasma_energy_over_polarisations_eV": 3.09, "polarisation_of_plasmon_and_onset": "across c", "lowest_plasmon_eV": 21.9, "interband_onset_eV": null, "reflectance_percent": {"450 nm": 52, "550 nm": 54, "633 nm": 55, "650 nm": 55}, "permittivity_at_633_nm": {"ε1": 6.3, "ε2": 27}, "interband_ε2": {"0.5 eV": 56, "0.75 eV": 34, "1 eV": 36, "1.25 eV": 33, "1.5 eV": 28, "2 eV": 26, "3 eV": 21, "5 eV": 15}, "colour_CIELAB": {"L*": 78, "a*": 1, "b*": 2, "C*": 2}, "sunlight_absorbed_by_an_opaque_piece_percent": 43, "daylight_through_a_10_nm_film_percent": 18, "width_of_hyperbolic_range_eV": 0.0, "absorption_of_a_small_sphere_in_water_um2_per_um3": {"400 to 700 nm": 10, "700 to 1350 nm": 4.3}, "mean_interband_ε2_from_800_to_2500_nm": 35}, "ground_state": {"method": "r²SCAN", "program": "dft", "energy_above_hull_meV_per_atom": 26, "magnetic_order": "ferromagnetic"}, "notes_on_the_results": {"notes": ["The free electrons' plasma energy is 4.25 eV (4.7 across c and 3.1 along c). The plasmon is given for light polarised across c, where the crystal conducts best. That polarisation's ε₁ first rises through zero at 0.90 eV, but with an ε₂ of 31 that is too damped to count as a plasmon. The lowest zero that is sharp, or has little loss, is the plasmon at 21.90 eV.", "For light polarised across c, the ε₂ of the transitions between bands is already over 1 at 0.3 eV, the lowest energy that is looked at, so no onset is given. A clear window, in which it stays under 1 just above the plasmon, is looked for only where the plasmon lies under 5 eV.", "At 633 nm, depending on the polarisation, it reflects 54% across c and 57% along c, a contrast of 3 points.", "The absorption of a small sphere of it in water has no strong, clear peak between 0.5 and 5 eV, but rises to 36 μm² per μm³ by 5 eV. The sphere's plasmon needs ε₁ near −3.5 and a small ε₂.", "From 0.69 eV to 0.89 eV, ε₁ is negative for one polarisation and positive for another, and that is the widest of several such stretches. But to count as hyperbolic it has to be larger in size than ε₂ in both, and no such range is 0.05 eV wide. Within that stretch it comes nearest at 0.81 eV, where ε is −8.4 + 32i across c and 11 + 45i along c."]}, "run_times": {"this_property": ["r²SCAN single point with independent-particle optics (6 atoms, 1,024 k-points, 104 bands, k·p interpolation between the k-points, spin-polarised): 95 s on 4 vCPUs (Intel Xeon)."]}}